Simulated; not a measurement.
{"formula": "Rb2LaZn3F12", "space_group": "R-3m", "property": "relaxed structure and formation energy", "method": {"name": "r²SCAN", "program": "dft", "known_error": "On oxides and halides in our tests, it missed measured formation enthalpies by 0.07 eV per atom and volumes by 1% on average. Its competing phases and elements may have used any of our builds. Put on one zero, their energies agreed within 0.13 meV per atom in nine of ten, but about one magnetic run in fifty ended in another state."}, "notes": ["A learned potential took the relaxation's first steps, and DFT finished it. No distortion of lower symmetry was looked for, except any that an order of spins or orbitals brings, so the crystal may be unstable against one.", "The hull is built from a list of measured and predicted phases of these elements, in the same method. Most of those were relaxed by a learned potential and then loosely by DFT, which in a few left the potential's cell as it was.", "The states at the Fermi level are averaged over about 0.1 eV.", "A label such as F1 counts that element's sites, in the structure's order.", "The formation energy is relative to bcc Rb, double hcp La, hcp Zn and F₂ molecules.", "Our list of phases has no other structure of this formula, so none was compared.", "Without a U, r²SCAN can turn an insulating oxide or halide with moments into a metal.", "r²SCAN can give a metal moments that are too large, or that the real one lacks, and can choose the wrong order."], "caution": "Some of these results are doubtful; see the notes after them.", "values": {"formation_energy_eV_per_atom": -2.966, "energy_above_hull_meV_per_atom": 47, "cohesive_energy_eV_per_atom": 4.1, "band_gap_eV": 0.0, "states_at_fermi_level_per_eV_per_atom": 0.41, "unenhanced_sommerfeld_coefficient_mJ_per_K2_per_mol_of_atoms": 0.97, "density_g_per_cm3": 4.47, "volume_Å3_per_atom": 15.13, "magnetic_order": "ferromagnetic", "kind_of_order_is_decided_in_this_method": false, "net_moment_μB_per_formula_unit": 1.0, "dimensions_of_bonding": 3, "is_polar": false, "nearest_neighbours_Å": {"Zn–F": 1.96, "La–F": 2.44, "Rb–F": 2.72}, "neighbours": {"Rb": "9 F (3 at 2.72, 3 at 3.10 and 3 at 3.47 Å) [6 more F at 3.77 Å]", "La": "12 F (6 at 2.44 and 6 at 2.92 Å) [distorted LaF₁₂ icosahedron]", "Zn": "6 F (2 at 1.96 and 4 at 1.98 Å) [ZnF₆ octahedron, angles 83 to 97°]", "F1": "2 Zn at 1.98 Å (143° apart), 1 La at 2.92 Å and 2 Rb at 3.10 and 3.47 Å", "F2": "1 Zn at 1.96 Å, 1 La at 2.44 Å and 1 Rb at 2.72 Å"}, "shortest_distances_of_other_pairs_Å": {"La–Zn": 3.52, "Rb–Rb": 3.59, "Zn–Zn": 3.77}, "lowest_mixture_of_other_formulas": [{"formula": "RbZn2F6", "space_group": "Pnma", "share_of_atoms": 0.5, "formation_energy_eV_per_atom": -2.456, "structure_is_by_analogy": true}, {"formula": "RbZnF3", "space_group": "Pm-3m", "share_of_atoms": 0.278, "formation_energy_eV_per_atom": -2.817, "structure_is_by_analogy": true}, {"formula": "LaF3", "space_group": "P-3c1", "share_of_atoms": 0.222, "formation_energy_eV_per_atom": -4.508, "structure_is_from": "the Materials Project"}], "energy_above_that_mixture_meV_per_atom": 47}, "structure": {"cell": {"a": 7.535, "c": 16.618}, "sites": [["Rb", "6c", 0, 0, 0.3921], ["La", "3a", 0, 0, 0], ["Zn", "9d", 0.5, 0, 0.5], ["F", "18h", 0.1237, 0.8763, 0.1465], ["F", "18h", 0.1572, 0.8428, 0.7158]], "relaxed_in": "r²SCAN", "before_relaxation": {"source": "a calculated one from the Alexandria database", "space_group": "R-3m", "cell": {"a": 7.64, "c": 17.35}, "sites": [["Rb", "6c", 0, 0, 0.3872], ["La", "3a", 0, 0, 0], ["Zn", "9d", 0.5, 0, 0.5], ["F", "18h", 0.1257, 0.8743, 0.1516], ["F", "18h", 0.1631, 0.8369, 0.7168]]}}, "notes_on_the_results": {"notes": ["Through its 12 F, La shares faces with 6 Zn. Through its 6 F, Zn shares faces with 2 La, and corners with 4 Zn (Zn–F–Zn 143°). That count leaves out Rb.", "The magnetic order is undecided, since a rougher run with opposed spins, which are slight within the atomic spheres, ended near or below parallel spins and wasn't followed up.", "Its Fermi level lies about 0.2 eV below a gap of about 5.6 eV, with 1 hole between them for every 18 atoms."]}, "run_times": {"relaxation_and_ground_state": ["The learned potential PET-MAD, first guess at the structure, which DFT may not use (18 atoms): 14 s on 4 vCPUs (AMD EPYC).", "r²SCAN single point, 4 runs (18 atoms): from 5 s (4×4×4 k-mesh, light settings) to 17 s (50 k-points, spin-polarised) on 4 vCPUs, summing to 44 s.", "r²SCAN single point, 7 runs: from 8 s (18 atoms, 4×4×4 k-mesh, spin-polarised, light settings) to 29 s (36 atoms, 32 k-points, spin-polarised, light settings) on 16 vCPUs (Intel Xeon), summing to 2.0 min.", "r²SCAN relaxation, 2 runs (18 atoms): 15 s (7×7×7 k-mesh, 6 steps) and 25 s (175 k-points, spin-polarised, 5 steps) on 16 vCPUs (Intel Xeon).", "r²SCAN single point with band energies, 2 runs (18 atoms, 7×7×7 k-mesh, spin-polarised): 21 s (bands at 14 k-points) and 27 s (bands at 88 k-points) on 16 vCPUs (Intel Xeon).", "Together these used 60 vCPU-minutes."]}}